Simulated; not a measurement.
{"fragment": "O", "formula": "O", "covered_by": "O*, 8 in the cell, or 5.1 a nm²", "face": "Rh(111)", "about": "Part of a network of reactions for the thermal atomic layer deposition of Rh on itself. The slab was cut from the crystal at rev-vdW-DF2's lattice (a = 3.811 Å), and is 6.6 Å thick, with its lowest 50% of atoms held. In rev-vdW-DF2's tests of this slab with Cl, CO and an adatom, a finer k-mesh than the energies' moved an energy of adsorption by up to 0.01 eV (0.6%), a wider cell (where the site was the same) by 0.04 eV (2.1%), and more held layers by 0.06 eV (3.0%), where the percentages are of those energies' mean size. The clean slab has no moment in rev-vdW-DF2, but r²SCAN+rVV10 has a magnetic state that is 3 meV an atom lower, which isn't used.", "method": "Plane-wave PAW DFT in our DFT code. rev-vdW-DF2 made the structures and vibrations, from starts that learned potentials proposed, and r²SCAN+rVV10, optB88-vdW and RPBE are single points on those structures. optB88-vdW is close kin to rev-vdW-DF2, so their agreement shows little. RPBE has no dispersion, so it binds large fragments too weakly, to the slab and to each other. A star marks what is adsorbed. Energies are electronic, with no zero-point energy unless they say so. PET-MAD ran with D3 dispersion. The slab is Rh100, with its lowest 50 atoms held, in a cell of 1.57 nm² by 20 Å, with a dipole correction. Its k-mesh is 2×2 shifted for structures and 3×3 for energies, which are extrapolated from a Gaussian smearing of 0.2 eV. Each energy had a search for lower electronic states. rev-vdW-DF2's also tested for a magnet, and the other methods have spin only where it found one. In a bond or a structure the slab's atoms are marked (s) and the layer's (l), and z is from the slab's highest atom under the layer alone. Atoms count as bonded within 1.22 times the sum of their covalent radii plus 0.1 Å, and hollows of different stacking aren't told apart. Wavenumbers are with the slab held still, so by the reduced mass the stretch of a bond to one of its atoms is too low, by up to about half where that atom is much the lighter. The layer is held still too, so the stretch of a heavy atom's bond to one of its light atoms can be several times too low. The layer's copies are spectators, and whatever the equation names is added to them. Every structure has that same count, which stay whole on the slab but are arranged anew, and its energy is taken against the layer alone, as its own search arranged it, which needn't be the lowest way. What is added can squeeze the spectators into the rest of a small cell, which can cost more than on a wide face at this coverage. Only a metal atom that is added, bare or in a complex, may bond to spectators, and not if one of its ligands is their like. Any other bond to one counts as another species, and so as another step. Whether such a layer would form, or last at a process's temperature, isn't tested here.", "the_layer_alone_in_rev-vdW-DF2": {"copies_by_their_bonds": {"O to 3 Rh": 8}}, "known_errors": ["Against 9 binding energies of H, O and small molecules on Ru, Rh and Ir, derived from measurements, the mean absolute error was 0.33 eV (29% of the mean size) in rev-vdW-DF2, 0.49 (43%) in r²SCAN+rVV10, 0.33 (29%) in optB88-vdW and 0.29 (25%) in RPBE. In rev-vdW-DF2, all of them were too strong. RPBE's error is mostly that of NH₃ and two alkanes, which it binds too weakly or not at all. In rev-vdW-DF2, 7 differences between them of over 0.2 eV (0.61 on average) were 25% off, and 100% had the right sign. So rev-vdW-DF2 missed our pass mark (0.2 eV and 25%, with differences under 50% off and 85% right in sign). Trends between faces are barely tested. No measured case had a halogen, a precursor or a large ligand, or was on Mo or a compound.", "That check is of clean faces. Among spectators only two values were checked, water's binding among O on Ru and CO's barrier to burning among O on Rh (with 0.44 of a layer, against the measured 0.5), and the mean absolute error was 0.18 eV (20% of the mean size) in rev-vdW-DF2, 0.33 (37%) in r²SCAN+rVV10, 0.18 (21%) in optB88-vdW and 0.27 (30%) in RPBE. These are too few for a pass.", "A lower arrangement may exist. A fragment that is no step's reactant has seldom had such a start.", "Of 161 random states and tops on covered faces, a search twice as long from another seed found one lower by over 0.1 eV for 29 (18%), by 1.12 eV at most, and only a higher one for 25. It found one for 1 of the 2 that had none.", "In 14 random cases with no spin in the narrower cells, VASP's r²SCAN+rVV10 gave the saddles' heights over their two ends within 0.008 eV of this program's on average (1.0% of their mean size), and 0.04 eV at worst."], "search": "The learned potential PET-MAD relaxed 56 starts, and then 32 changes to the lowest. Another learned potential relaxed the lowest again. DFT relaxed 3 of the proposed structures.", "reaction": "H2O(g) → O* + H2(g)", "its_energy_eV": {"covered": {"rev-vdW-DF2": 0.74, "r²SCAN+rVV10": 0.7, "optB88-vdW": 0.7, "RPBE": 1.17, "range": "0.47 eV, 57% of their mean size (0.04 eV without RPBE)", "signs": "agree"}, "clean": {"rev-vdW-DF2": 0.21, "r²SCAN+rVV10": 0.17, "optB88-vdW": 0.16, "RPBE": 0.61}}, "rise_from_the_clean_face_eV": {"rev-vdW-DF2": 0.53, "r²SCAN+rVV10": 0.54, "optB88-vdW": 0.54, "RPBE": 0.56, "range": "0.03 eV, 6% of their mean size (0.01 eV without RPBE)", "signs": "agree"}, "in_rev-vdW-DF2": {"bonded": "O to 3 Rh", "bonded_on_the_clean_face": "O to 3 Rh", "bonds_to_the_slab_Å": {"O1–Rh(s)": [1.97, 2.0, 2.01]}, "bader_charge_e": -0.7, "work_function_eV": {"the_layer_alone": 6.08, "with_it": 6.15}, "wavenumbers_cm-1": "359 382 492", "to_the_nearest_spectators_Å": ["O1–O(l) 2.91", "O1–O(l) 3.29", "O1–O(l) 4.15"], "structure_Å": "O1 0.00 0.00 1.26; Rh(s) -0.06 -1.62 0.09; Rh(s) -1.45 0.71 0.06; Rh(s) 1.28 0.76 -0.03; O(l) -2.91 -0.08 1.24; O(l) -0.14 -3.28 1.24; O(l) -1.45 3.89 1.21"}, "notes": ["Some of the clean face's values are from a cell of another width."], "run_times": ["a search for a fragment's layers with the learned potential PET-MAD (133 atoms): 1,316 s on 16 vCPUs (AMD EPYC).", "anneals by molecular dynamics, and relaxations with a learned potential, and not DFT (108 atoms): 112 s on one shared H100.", "relaxations with a learned potential, and not DFT, 2 runs (108 to 109 atoms): 1 s each on one shared H100.", "rev-vdW-DF2 relaxation of a slab in our DFT code, 7 runs (108 to 109 atoms): 61 to 109 s each on 16 vCPUs (AMD EPYC).", "rev-vdW-DF2 single point on a slab in our DFT code, with a search for lower electronic states, 4 runs (108 to 109 atoms): 35 to 721 s each on 16 vCPUs (AMD EPYC).", "a search for a fragment's poses with the learned potential PET-MAD (101 atoms): 51 s on 16 vCPUs (AMD EPYC).", "a search for a fragment's poses among spectators with the learned potential PET-MAD (109 atoms): 131 s on 16 vCPUs (AMD EPYC).", "r²SCAN+rVV10 single point on a slab in our DFT code, with a search for lower electronic states, 2 runs (108 to 109 atoms): 246 to 269 s each on 16 vCPUs (AMD EPYC).", "optB88-vdW single point on a slab in our DFT code, with a search for lower electronic states, 2 runs (108 to 109 atoms): 82 to 90 s each on 16 vCPUs (AMD EPYC).", "RPBE single point on a slab in our DFT code, with a search for lower electronic states, 2 runs (108 to 109 atoms): 57 to 80 s each on 16 vCPUs (AMD EPYC).", "rev-vdW-DF2 force constants of an adsorbate by finite differences in our DFT code (109 atoms): 183 s on 16 vCPUs (AMD EPYC)."]}